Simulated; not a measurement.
{"formula": "La4RuSeS2", "space_group": "P2/m", "property": "optical response and colour of a metal", "method": {"name": "r²SCAN+rVV10", "program": "dft", "known_error": "In our tests on 21 metals, its reflectance near 633 nm missed the measured one by 4 percentage points in the median, but by 19 to 28 in copper, TiN and AuAl₂, and in an earlier test by 38 in VN."}, "notes": ["The spectrum is that of independent particles, without local fields or spin–orbit coupling. The free electrons' damping isn't calculated, but taken as 0.1 eV. The transitions between bands are smeared by 0.1 eV, and their lifetimes, which would smooth peaks and dips, are left out.", "A reflectance is a flat surface's at normal incidence, and the colour is that of its mirror reflection in daylight. They and ε are means over polarisations. The film is free-standing and has that mean ε, and the sunlight is AM1.5G. The sphere is far smaller than the wavelength, and a value for a range is a mean over photon energy.", "r²SCAN+rVV10 misplaces the f levels of La, so the transitions from or to them are unreliable.", "The lowest plasmon is taken as the first energy at which ε₁ rises through zero with an ε₂ under 2, or under 5 if that zero is sharp. The strongest peak of energy loss can lie far higher. Over 8 eV ε₁ often grazes zero, so the plasmon can be many eV wide, and another zero could have counted. Its energy hasn't been tested against measurement."], "values": {"unscreened_plasma_energy_of_free_electrons_eV": 2.69, "least_unscreened_plasma_energy_over_polarisations_eV": 2.17, "polarisation_of_plasmon_and_onset": "in the direction in which the crystal conducts best", "lowest_plasmon_eV": 11.4, "interband_onset_eV": null, "reflectance_percent": {"450 nm": 35, "550 nm": 35, "633 nm": 32, "650 nm": 33}, "permittivity_at_633_nm": {"ε1": 7.1, "ε2": 8.1}, "interband_ε2": {"0.5 eV": 25, "0.75 eV": 11, "1 eV": 6.3, "1.25 eV": 5.9, "1.5 eV": 7.3, "2 eV": 7.9, "3 eV": 9.4, "5 eV": 8.4}, "colour_CIELAB": {"L*": 65, "a*": -5, "b*": -2, "C*": 6}, "sunlight_absorbed_by_an_opaque_piece_percent": 63, "daylight_through_a_10_nm_film_percent": 42, "width_of_hyperbolic_range_eV": 0.0, "absorption_of_a_small_sphere_in_water_um2_per_um3": {"400 to 700 nm": 14, "700 to 1350 nm": 8.9}, "mean_interband_ε2_from_800_to_2500_nm": 9.6}, "structure": {"cell": {"a": 7.292, "b": 4.161, "c": 7.403, "beta": 107.63}, "sites": [["La", "2m", 0.2391, 0, 0.775], ["La", "2n", 0.2482, 0.5, 0.2405], ["Ru", "1a", 0, 0, 0], ["Se", "1f", 0, 0.5, 0.5], ["S", "1e", 0.5, 0.5, 0], ["S", "1g", 0.5, 0, 0.5]], "relaxed_in": "r²SCAN+rVV10", "starting_structure": "a calculated one from the Alexandria database"}, "ground_state": {"method": "r²SCAN+rVV10", "program": "dft", "energy_above_hull_meV_per_atom": 67, "magnetic_order": "none"}, "notes_on_the_results": {"notes": ["The free electrons' plasma energy is 2.69 eV (3.2 along b, 2.7 at 38° from a and 2.2 at 20° from c). The plasmon is given for light polarised in the direction in which the crystal conducts best. That polarisation's ε₁ first rises through zero at 1.21 eV, but with an ε₂ of 7.9 that is too damped to count as a plasmon. The lowest zero that is sharp, or has little loss, is the plasmon at 11.40 eV.", "Up to 8 eV, the mean ε₂ of the transitions between bands has local peaks of 12 at 2.5 eV and 9.4 at 5.4 eV. For light polarised in the direction in which the crystal conducts best, the ε₂ of the transitions between bands is already over 1 at 0.3 eV, the lowest energy that is looked at, so no onset is given. A clear window, in which it stays under 1 just above the plasmon, is looked for only where the plasmon lies under 5 eV.", "At 633 nm, by axis, ε is 4.4 + 7.0i at 52° from c, 5.8 + 6.0i along b and 11 + 11i at 35° from a. Depending on the polarisation, the reflectance runs from 28 to 39%, a contrast of 12 points by the unrounded values.", "Between 0.5 and 5 eV, a small sphere of it in water absorbs with its most prominent peak at 3.32 eV, where its cross-section for each volume is 29 μm² per μm³ and ε is 2.0 + 6.7i for the polarisation that absorbs most. By 5 eV that cross-section has risen further, to 36. The sphere's plasmon needs ε₁ near −3.5 and a small ε₂.", "From 0.68 eV to 1.21 eV, ε₁ is negative for one polarisation and positive for another, and that is the widest of several such stretches. But to count as hyperbolic it has to be larger in size than ε₂ in both, and no such range is 0.05 eV wide. Within that stretch it comes nearest at 0.92 eV, where ε is −6.0 + 6.2i at 49° from a and 6.0 + 6.0i at 31° from c."]}, "run_times": {"this_property": ["r²SCAN+rVV10 single point with independent-particle optics (8 atoms, 294 k-points, 147-point k-mesh for the optics, 157 bands, k·p interpolation between the k-points): 40 s on 16 vCPUs (AMD EPYC)."]}}